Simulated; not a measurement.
{"series": "Hyperfine couplings: added H atoms in amorphous InGaZnO₄", "what_changes": "the site", "about": "These values are gathered from the members' own records, and the series may have further members that aren't given here. A pair of members is compared in the methods that have both. The methods disagree on it if two put it in opposite orders, each by more than any stated margin, and it's otherwise too close to tell if one is within that margin. Signs are counted likewise. A percentage is null where the mean size is within the margin. Agreement between methods doesn't show that they're right.", "quantities": [{"quantity": "the standard deviation of the whole ESR pattern at charge 0 (with a neutral H atom or a hole on O), in mT", "methods_and_checks": ["Plane-wave PAW DFT in VASP 6.6.1, with the potentials In_d, Ga_d_GW, Zn, O and H, at 450 eV, in a periodic amorphous cell of about 72 metal atoms, made self-consistent at the one k-point (¼, ¼, ¼). Each run begins with a rough one in PBEsol, which in a charged cell gives a BRMIX warning, as it starts from neutral atoms. Every run is a single point at a structure that r²SCAN relaxed in our DFT code, in a cell that a learned potential had quenched. A defect's structure is a minimum from a search about one site. It needn't be the lowest there, nor its charge the stable one. The cell has one defect for about 100 O, and a uniform background cancels any charge. Its O are matched to the perfect film's by the least movement, which also names any vacant site, and a distance from the defect is from the nearest of that site and its H. r²SCAN and LAK are meta-GGAs, and HSE06 is a screened hybrid. A hyperfine coupling, as ESR or ENDOR sees it, is between the cell's one unpaired electron and a nucleus, with the atoms at rest, scalar relativity and no spin–orbit coupling. It has an isotropic (Fermi contact) part and a dipolar one, and its principal values include both. The core's polarisation is included for O, and left out for the metals. The nuclear g-factors are 5.586 for ¹H, −0.758 for ¹⁷O, 1.231 for ¹¹⁵In, 1.344 for ⁶⁹Ga and 0.350 for ⁶⁷Zn, from PySCF's table. An atom's spin is that within its own sphere, so the atoms' spins add up to less than one, and H's small sphere holds only about 37% of a neutral H atom's. The spread is the share of the atoms over which the spin lies, by the participation ratio of their spins' sizes. The pattern's standard deviation is that in field of all the ESR lines together, resolved splittings included, from the couplings of all the cell's In, Ga and H, taken as those isotopes, over all directions, at a g of 2 and in a much greater field. It isn't one line's width, and where one nucleus gives most of it, ESR may see separate lines. In, Ga and Zn count as bonded to O within 2.65, 2.35 and 2.5 Å, and to H within 2.45, 2.2 and 2.25, and H to O within 1.3. Such a form is almost never the stable one, and many sites have none. Of about 2,100, 99% lay over the mean of the two neighbouring charges in HSE06, and a neutral H atom by 1.7 to 3.2 eV. In eight small radicals in r²SCAN, each element's largest principal values were on average within 3% of those of PySCF with all electrons. In another, whose spin lies in a p orbital of O, r²SCAN's isotropic part there was 50% too large, and HSE06's 4%. At a Zn with spin in its d shell, the core's term that is left out can exceed the isotropic coupling. In six defects' cells in r²SCAN, four k-points moved the largest isotropic coupling by at most 3%, though in three the gap closed, so a larger cell, which wasn't tried, might not hold the electron so. LAK's and HSE06's values are at r²SCAN's structure, and would differ at their own. No second code has repeated a film. Against the largest principal values at ten nuclei, of interstitial Zn in ZnSe, H in CaF₂, muonium in MgO and the radicals ZnH, GaO and InO, HSE06's median miss was 5%, with eight within 30%, which passes our bars of 15% and three quarters. r²SCAN's was 5%, and LAK's 6%. But the only Ga and In among them, in GaO and InO, were 46 and 68% too small in HSE06, 30 and 44% in r²SCAN, and 10 and 12% in LAK. We found no measured coupling of a vacancy, or in a film."], "members": [{"member": "cell 1, site 162", "note": "Its form relaxes to another structure in HSE06, and ionises."}, {"member": "cell 2, site 134", "note": "Its form relaxes to another structure in HSE06."}, {"member": "cell 2, site 83", "note": "Its form relaxes to another structure in HSE06, and ionises.", "r²SCAN": 20.7, "LAK": 20.7, "HSE06": 21.3}, {"member": "cell 3, site 119"}, {"member": "cell 3, site 99", "note": "Its form relaxes to another structure in HSE06, and ionises."}, {"member": "cell 4, site 102", "r²SCAN": 19.9}, {"member": "cell 4, site 106", "note": "Its form relaxes to another structure in HSE06, and ionises.", "r²SCAN": 20.8, "LAK": 20.8, "HSE06": 20.9}, {"member": "cell 4, site 122"}, {"member": "cell 4, site 92", "HSE06": 19.9}, {"member": "cell 5, site 74"}, {"member": "cell 6, site 132", "r²SCAN": 18.1, "HSE06": 21.6}, {"member": "cell 6, site 161", "note": "Its form relaxes to another structure in HSE06.", "r²SCAN": 19.5, "LAK": 19.5, "HSE06": 20.3}, {"member": "cell 7, site 145", "note": "Its form relaxes to another structure in HSE06, and ionises."}, {"member": "cell 8, site 121", "note": "Its form relaxes to another structure in HSE06, and ionises.", "HSE06": 23.9}, {"member": "cell 8, site 126", "note": "Its form relaxes to another structure in HSE06, and ionises.", "r²SCAN": 15.6, "LAK": 15.8, "HSE06": 17.0}, {"member": "cell 8, site 155", "note": "Its form relaxes to another structure in HSE06, and ionises.", "r²SCAN": 25.8, "LAK": 24.4, "HSE06": 28.6}, {"member": "cell 8, site 160", "note": "Its form relaxes to another structure in HSE06, and ionises."}]}, {"quantity": "¹H's isotropic coupling at an H that isn't a hydroxyl's at charge 0 (with a neutral H atom or a hole on O), in MHz", "methods_and_checks": ["Plane-wave PAW DFT in VASP 6.6.1, with the potentials In_d, Ga_d_GW, Zn, O and H, at 450 eV, in a periodic amorphous cell of about 72 metal atoms, made self-consistent at the one k-point (¼, ¼, ¼). Each run begins with a rough one in PBEsol, which in a charged cell gives a BRMIX warning, as it starts from neutral atoms. Every run is a single point at a structure that r²SCAN relaxed in our DFT code, in a cell that a learned potential had quenched. A defect's structure is a minimum from a search about one site. It needn't be the lowest there, nor its charge the stable one. The cell has one defect for about 100 O, and a uniform background cancels any charge. Its O are matched to the perfect film's by the least movement, which also names any vacant site, and a distance from the defect is from the nearest of that site and its H. r²SCAN and LAK are meta-GGAs, and HSE06 is a screened hybrid. A hyperfine coupling, as ESR or ENDOR sees it, is between the cell's one unpaired electron and a nucleus, with the atoms at rest, scalar relativity and no spin–orbit coupling. It has an isotropic (Fermi contact) part and a dipolar one, and its principal values include both. The core's polarisation is included for O, and left out for the metals. The nuclear g-factors are 5.586 for ¹H, −0.758 for ¹⁷O, 1.231 for ¹¹⁵In, 1.344 for ⁶⁹Ga and 0.350 for ⁶⁷Zn, from PySCF's table. An atom's spin is that within its own sphere, so the atoms' spins add up to less than one, and H's small sphere holds only about 37% of a neutral H atom's. The spread is the share of the atoms over which the spin lies, by the participation ratio of their spins' sizes. The pattern's standard deviation is that in field of all the ESR lines together, resolved splittings included, from the couplings of all the cell's In, Ga and H, taken as those isotopes, over all directions, at a g of 2 and in a much greater field. It isn't one line's width, and where one nucleus gives most of it, ESR may see separate lines. In, Ga and Zn count as bonded to O within 2.65, 2.35 and 2.5 Å, and to H within 2.45, 2.2 and 2.25, and H to O within 1.3. Such a form is almost never the stable one, and many sites have none. Of about 2,100, 99% lay over the mean of the two neighbouring charges in HSE06, and a neutral H atom by 1.7 to 3.2 eV. In eight small radicals in r²SCAN, each element's largest principal values were on average within 3% of those of PySCF with all electrons. In another, whose spin lies in a p orbital of O, r²SCAN's isotropic part there was 50% too large, and HSE06's 4%. At a Zn with spin in its d shell, the core's term that is left out can exceed the isotropic coupling. In six defects' cells in r²SCAN, four k-points moved the largest isotropic coupling by at most 3%, though in three the gap closed, so a larger cell, which wasn't tried, might not hold the electron so. LAK's and HSE06's values are at r²SCAN's structure, and would differ at their own. No second code has repeated a film. Against the largest principal values at ten nuclei, of interstitial Zn in ZnSe, H in CaF₂, muonium in MgO and the radicals ZnH, GaO and InO, HSE06's median miss was 5%, with eight within 30%, which passes our bars of 15% and three quarters. r²SCAN's was 5%, and LAK's 6%. But the only Ga and In among them, in GaO and InO, were 46 and 68% too small in HSE06, 30 and 44% in r²SCAN, and 10 and 12% in LAK. We found no measured coupling of a vacancy, or in a film."], "members": [{"note": "Its form relaxes to another structure in HSE06, and ionises."}, {"note": "Its form relaxes to another structure in HSE06."}, {"note": "Its form relaxes to another structure in HSE06, and ionises.", "r²SCAN": 1131.0, "LAK": 1131.0, "HSE06": 1171.0}, {"note": "Its form relaxes to another structure in HSE06, and ionises."}, {"r²SCAN": 1113.0, "LAK": 1104.0, "HSE06": 1172.0}, {"note": "Its form relaxes to another structure in HSE06, and ionises.", "r²SCAN": 1124.0, "LAK": 1128.0, "HSE06": 1142.0}, {"r²SCAN": 930.0, "LAK": 911.0, "HSE06": 1011.0}, {"r²SCAN": 1036.0, "LAK": 1030.0, "HSE06": 1107.0}, {"r²SCAN": 820.0, "LAK": 815.0, "HSE06": 870.0}, {"r²SCAN": 728.0, "LAK": 716.0, "HSE06": 822.0}, {"note": "Its form relaxes to another structure in HSE06.", "r²SCAN": 1071.0, "LAK": 1071.0, "HSE06": 1120.0}, {"note": "Its form relaxes to another structure in HSE06, and ionises.", "r²SCAN": 1030.0, "LAK": 1027.0, "HSE06": 1108.0}, {"note": "Its form relaxes to another structure in HSE06, and ionises.", "r²SCAN": 697.0, "LAK": 674.0, "HSE06": 816.0}, {"note": "Its form relaxes to another structure in HSE06, and ionises.", "r²SCAN": 803.0, "LAK": 804.0, "HSE06": 883.0}, {"note": "Its form relaxes to another structure in HSE06, and ionises.", "r²SCAN": 765.0, "LAK": 751.0, "HSE06": 855.0}, {"note": "Its form relaxes to another structure in HSE06, and ionises.", "r²SCAN": 398.0, "LAK": 378.0, "HSE06": 597.0}]}, {"quantity": "⁶⁷Zn's isotropic coupling at the metal with the most spin at charge 0 (with a neutral H atom or a hole on O), in MHz", "methods_and_checks": ["Plane-wave PAW DFT in VASP 6.6.1, with the potentials In_d, Ga_d_GW, Zn, O and H, at 450 eV, in a periodic amorphous cell of about 72 metal atoms, made self-consistent at the one k-point (¼, ¼, ¼). Each run begins with a rough one in PBEsol, which in a charged cell gives a BRMIX warning, as it starts from neutral atoms. Every run is a single point at a structure that r²SCAN relaxed in our DFT code, in a cell that a learned potential had quenched. A defect's structure is a minimum from a search about one site. It needn't be the lowest there, nor its charge the stable one. The cell has one defect for about 100 O, and a uniform background cancels any charge. Its O are matched to the perfect film's by the least movement, which also names any vacant site, and a distance from the defect is from the nearest of that site and its H. r²SCAN and LAK are meta-GGAs, and HSE06 is a screened hybrid. A hyperfine coupling, as ESR or ENDOR sees it, is between the cell's one unpaired electron and a nucleus, with the atoms at rest, scalar relativity and no spin–orbit coupling. It has an isotropic (Fermi contact) part and a dipolar one, and its principal values include both. The core's polarisation is included for O, and left out for the metals. The nuclear g-factors are 5.586 for ¹H, −0.758 for ¹⁷O, 1.231 for ¹¹⁵In, 1.344 for ⁶⁹Ga and 0.350 for ⁶⁷Zn, from PySCF's table. An atom's spin is that within its own sphere, so the atoms' spins add up to less than one, and H's small sphere holds only about 37% of a neutral H atom's. The spread is the share of the atoms over which the spin lies, by the participation ratio of their spins' sizes. The pattern's standard deviation is that in field of all the ESR lines together, resolved splittings included, from the couplings of all the cell's In, Ga and H, taken as those isotopes, over all directions, at a g of 2 and in a much greater field. It isn't one line's width, and where one nucleus gives most of it, ESR may see separate lines. In, Ga and Zn count as bonded to O within 2.65, 2.35 and 2.5 Å, and to H within 2.45, 2.2 and 2.25, and H to O within 1.3. Such a form is almost never the stable one, and many sites have none. Of about 2,100, 99% lay over the mean of the two neighbouring charges in HSE06, and a neutral H atom by 1.7 to 3.2 eV. In eight small radicals in r²SCAN, each element's largest principal values were on average within 3% of those of PySCF with all electrons. In another, whose spin lies in a p orbital of O, r²SCAN's isotropic part there was 50% too large, and HSE06's 4%. At a Zn with spin in its d shell, the core's term that is left out can exceed the isotropic coupling. In six defects' cells in r²SCAN, four k-points moved the largest isotropic coupling by at most 3%, though in three the gap closed, so a larger cell, which wasn't tried, might not hold the electron so. LAK's and HSE06's values are at r²SCAN's structure, and would differ at their own. No second code has repeated a film. Against the largest principal values at ten nuclei, of interstitial Zn in ZnSe, H in CaF₂, muonium in MgO and the radicals ZnH, GaO and InO, HSE06's median miss was 5%, with eight within 30%, which passes our bars of 15% and three quarters. r²SCAN's was 5%, and LAK's 6%. But the only Ga and In among them, in GaO and InO, were 46 and 68% too small in HSE06, 30 and 44% in r²SCAN, and 10 and 12% in LAK. We found no measured coupling of a vacancy, or in a film."], "members": [{"note": "Its form relaxes to another structure in HSE06, and ionises.", "r²SCAN": -3.0, "LAK": -2.0, "HSE06": -5.0}, {"note": "Its form relaxes to another structure in HSE06.", "r²SCAN": -65.0, "LAK": -68.0, "HSE06": -58.0}, {"member": "cell 2, site 83, Zn 57 (4 O and 1 H)", "note": "Its form relaxes to another structure in HSE06, and ionises.", "r²SCAN": -49.0, "LAK": -50.0, "HSE06": -45.0}, {"r²SCAN": -43.0, "LAK": -47.0, "HSE06": -43.0}, {"member": "cell 3, site 99, Zn 54 (4 O and 1 H)", "note": "Its form relaxes to another structure in HSE06, and ionises.", "r²SCAN": -36.0, "LAK": -35.0, "HSE06": -43.0}, {"member": "cell 4, site 102, Zn 60 (4 O and 1 H)", "r²SCAN": -36.0, "LAK": -40.0, "HSE06": -25.0}, {"member": "cell 4, site 106, Zn 63 (4 O and 1 H)", "note": "Its form relaxes to another structure in HSE06, and ionises.", "r²SCAN": -11.0, "LAK": -10.0, "HSE06": -8.0}, {"r²SCAN": -57.0, "LAK": -57.0, "HSE06": -53.0}, {"member": "cell 4, site 92, Zn 51 (4 O and 1 H)", "r²SCAN": -4.0, "LAK": -8.0, "HSE06": 6.0}, {"member": "cell 5, site 74, Zn 49 (4 O and 1 H)", "r²SCAN": -61.0, "LAK": -66.0, "HSE06": -64.0}, {"member": "cell 6, site 132, Zn 63 (4 O and 1 H)", "r²SCAN": -44.0, "LAK": -43.0, "HSE06": -46.0}, {"member": "cell 6, site 161, Zn 50 (4 O and 1 H)", "note": "Its form relaxes to another structure in HSE06.", "r²SCAN": -47.0, "LAK": -49.0, "HSE06": -40.0}, {"note": "Its form relaxes to another structure in HSE06, and ionises.", "r²SCAN": -69.0, "HSE06": -60.0}, {"member": "cell 8, site 121, Zn 70 (4 O and 1 H)", "note": "Its form relaxes to another structure in HSE06, and ionises.", "r²SCAN": -67.0, "LAK": -68.0, "HSE06": -71.0}, {"member": "cell 8, site 126, Zn 61 (4 O and 1 H)", "note": "Its form relaxes to another structure in HSE06, and ionises.", "r²SCAN": 11.0, "LAK": 6.0, "HSE06": 13.0}, {"member": "cell 8, site 155, Zn 65 (4 O and 1 H)", "note": "Its form relaxes to another structure in HSE06, and ionises.", "r²SCAN": -34.0, "LAK": -34.0, "HSE06": -34.0}, {"note": "Its form relaxes to another structure in HSE06, and ionises.", "r²SCAN": -34.0, "LAK": -33.0, "HSE06": -53.0}]}]}